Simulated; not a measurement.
{"formula": "C15H13Cl3EuN3O", "space_group": "P-1", "property": "Mössbauer parameters", "of": {"nucleus": "151Eu"}, "method": {"name": "r²SCAN+rVV10", "program": "dft", "known_error": "In our tests its isomer shifts missed 26 measured ones by 1.3 mm/s on average, of a range of 14."}, "notes": ["The parameters are for atoms at rest. Velocities are for the γ ray of 21.54 keV. The coupling is eQVzz, for the ground level's tabulated quadrupole moment Q of +903 mb (Stone, IAEA, INDC(NDS)-0833, 2021).", "The isomer shift is against EuF₃, from the density at the nucleus by a straight line that is fitted to the measured shifts of 26 sites. It spreads the shifts of Eu(II) about half as widely again as they are measured. For Eu(III) it has held only in oxides and a fluoride. Beside Cl and Br, r²SCAN left that ion partly divalent, and its shift 4 mm/s too low. We haven't compared this nucleus's calculated couplings with measured ones.", "Spin–orbit coupling is left out, which can move the gradients at and beside Eu. In our tests it moved some heavy elements' by next to nothing, and Bi's in Bi₂Se₃ by over half.", "The gradients are those of the magnetic state, whose order, uneven filling of the orbitals or slight distortion can give a site a gradient or an asymmetry that the structure's symmetry forbids.", "The remaining notes are on the crystal's structure and ground state.", "r²SCAN puts Eu's filled 4f levels too high, which narrows the gap of a compound of divalent Eu or closes it, and its volume can be 5% too small. It also binds trivalent Eu too weakly, by about 0.6 eV for each Eu atom beyond its usual error, in our test against measurement.", "Beside the open 4f shell of trivalent Ce, Eu or Yb, the gap in r²SCAN+rVV10 usually opens at the 4f levels, and was 4 to 8 times too narrow in our tests on five oxides.", "r²SCAN+rVV10 can choose the wrong magnetic order, or give one to a crystal that really has none."], "caution": "The crystal's structure or ground state is in some doubt; see the notes after the results.", "values": {"sites": {"Eu": {"isomer_shift_mm_per_s": 0.5, "quadrupole_coupling_mm_per_s": null}}}, "structure": {"cell": {"a": 9.683, "b": 9.816, "c": 10.015, "alpha": 94.79, "beta": 109.42, "gamma": 113.21}, "sites": [["N", "2i", 0.1298, 0.3565, 0.2153], ["N", "2i", 0.2043, 0.7528, 0.8854], ["N", "2i", 0.332, 0.8055, 0.6822], ["H", "2i", 0.0414, 0.9196, 0.394], ["H", "2i", 0.0456, 0.3018, 0.8548], ["H", "2i", 0.168, 1.0329, 0.5395], ["H", "2i", 0.161, 0.6819, 0.1962], ["H", "2i", 0.2038, 0.0441, 0.2218], ["H", "2i", 0.3031, 0.8092, 0.4704], ["H", "2i", 0.3108, 0.0883, 0.0299], ["H", "2i", 0.3418, 0.3902, 0.9448], ["H", "2i", 0.3576, 0.4334, 0.3807], ["H", "2i", 0.4004, 0.0982, 0.4788], ["H", "2i", 0.4091, 0.1678, 0.8943], ["H", "2i", 0.4584, 0.7563, 0.2765], ["H", "2i", 0.5069, 0.4694, 0.219], ["Eu", "2i", 0.0296, 0.7275, 0.62], ["C", "2i", 0.0431, 0.3249, 0.0702], ["C", "2i", 0.1169, 0.3336, 0.971], ["C", "2i", 0.1334, 0.7179, 0.9808], ["C", "2i", 0.2217, 0.7173, 0.123], ["C", "2i", 0.2846, 0.3841, 0.0222], ["C", "2i", 0.292, 0.4079, 0.2634], ["C", "2i", 0.3341, 0.0857, 0.2491], ["C", "2i", 0.3655, 0.7935, 0.9294], ["C", "2i", 0.375, 0.4255, 0.1715], ["C", "2i", 0.387, 0.758, 0.1677], ["C", "2i", 0.3922, 0.8316, 0.5795], ["C", "2i", 0.3949, 0.1123, 0.1418], ["C", "2i", 0.437, 0.8308, 0.8205], ["C", "2i", 0.4429, 0.1158, 0.3917], ["C", "2i", 0.4611, 0.7983, 0.071], ["O", "2i", 0.1213, 0.9257, 0.4882], ["Cl", "2i", 0.0044, 0.568, 0.3581], ["Cl", "2i", 0.0859, 1.0005, 0.7818], ["Cl", "2i", 0.2589, 0.2881, 0.5662]], "relaxed_in": "r²SCAN+rVV10", "starting_structure": "a measured one from the Crystallography Open Database"}, "ground_state": {"method": "r²SCAN+rVV10", "program": "dft", "energy_above_hull_meV_per_atom": 204, "magnetic_order": "ferromagnetic", "kind_of_order_is_decided_in_this_method": false}, "notes_on_the_results": {"notes": ["At Eu the calculation gives a quadrupole coupling eQVzz of +10.60 mm/s, from Vzz = +8.43 at 68° to its shortest bond (to O) and η = 0.48, with Vzz in 10²¹ V/m².", "No quadrupole coupling is given as a value, since the f shell isn't half full, and this calculation can't be relied on for which of its orbitals are filled.", "No hyperfine field is given, since in our tests at Eu and Gd its contact part was 3 to 8 times the whole measured field.", "The remaining notes are on the crystal's structure and ground state.", "Its Eu has a moment of about 6 μB, which marks it as trivalent, or nearly so. The real trivalent ion has no moment in its ground state, since its orbital moment, which is left out here, cancels its spin. r²SCAN+rVV10 also puts its one empty majority-spin 4f level at or just above the Fermi level, which closes any real gap or makes it far too narrow.", "The magnetic order is undecided, since the lowest states are too close to rank with confidence."]}, "run_times": {"this_property": ["r²SCAN+rVV10 single point with electric field gradients (72 atoms, 4×4×4 k-mesh, spin-polarised): 9.6 min on 16 vCPUs (Intel Xeon)."]}}